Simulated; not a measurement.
{"step": "the N vacancy + H₂ → 2 H on its cations, in a cell of charge +1", "site": "a vacancy of N", "place": "3.9 Å into the Al₀.₂₅Ga₀.₇₅N from interface 1, the metal face, (0001), of Al₀.₂₅Ga₀.₇₅N under SiO₂", "stack": "SiO₂ on the polar faces of Al₀.₂₅Ga₀.₇₅N", "series": ["the reactions of one N vacancy (at N92, a vacancy of N) in a stack of SiO₂ on the polar faces of Al₀.₂₅Ga₀.₇₅N, by the reagent", "the step the N vacancy + H₂ → 2 H on its cations, in a cell of charge +1, at the N vacancy of Al₀.₂₅Ga₀.₇₅N in a stack of SiO₂ on the polar faces of Al₀.₂₅Ga₀.₇₅N, by its depth at interface 1, the metal face, (0001), of Al₀.₂₅Ga₀.₇₅N under SiO₂"], "model": "The clean cell has 266 atoms and is 11.5 × 11.5 Å in the plane. It repeats 12 Å of Al₀.₂₅Ga₀.₇₅N and 13 Å of amorphous SiO₂, with no vacuum. In the plane the Al₀.₂₅Ga₀.₇₅N has r²SCAN's lattice constant of GaN (a = 3.184 Å). About a quarter of each plane's cations are Al, at random, but its band edges are an ordered alloy's. The film is one small, fully bonded network of about 2.3 g/cm³, which stands in for the glass. Interface 1 has nine Ga–O and three Al–O bonds to the film. Interface 2 has seven N–Si and four N–Ga bonds to the film, with four Ga atoms in the film beside it. Both faces' bonding was chosen by counting electrons, to fill every bond and to offset the crystal's polarisation. The cell has one threefold Al atom and three threefold O atoms. The cell began with the bonds of a model of SiO₂ on the polar faces of GaN. That is one of 48 networks that were annealed by switching bonds under a model of springs, with six H atoms on chosen sorts of site. The learned potential PET-MAD relaxed the lowest, and r²SCAN chose among eight for a low energy, a clean gap, a small field in the channel and a usual density. The cell was aged until 47 anneals and pushes with PET-MAD proposed nothing that r²SCAN put 0.01 eV lower. r²SCAN then relaxed its atoms and its period. A real interface has many local structures, and this is only one.", "method": "Plane-wave PAW DFT in our DFT code, with waves that fade out about a cutoff of 510 eV and end at 561, the one k-point (¼, ¼, ¼) and 0.01 eV of Gaussian smearing. A model of springs sketched routes for this step, with its possible partners and the sides from which they meet. A learned potential followed those, and proposed 3 routes. The meta-GGA r²SCAN took a single point at each one's top, and relaxed the ends of the lowest 1, with all atoms free in a fixed lattice. It ran a climbing-image nudged elastic band of five inner images on 1 of them. The screened hybrid HSE06 then relaxed that route's ends and band again. The values in the double range-separated hybrid HISS are single points on HSE06's structures. A charge's periodic images are removed by this study's own solution of Komsa and Pasquarello's model for layered dielectrics. A band edge is the bulk's in the same functional, lined up by the potential in its layer. Every functional's start, top and end were solved with a search for lower electronic states. This is one step at one site of one model, and another mechanism can be lower. The energies have no vibrations, tunnelling or temperature.", "known_errors": "Against 10 measured activation energies of H₂'s reaction with dangling bonds and of the H's loss, with zero-point terms, HSE06 was 0.35 eV off on average (16% of their size). That missed our marks, but beat predicting no change between like cases. The others' mean misses were: HISS 0.36 eV (17%), r²SCAN 0.39 eV (18%). At the Si and Ge of a channel, its barriers counted from H₂ in the gas were on average 0.33 eV too low (21%), and its energies to free an H atom 0.48 eV too high (18%). Some of the measured barriers count from H₂ dissolved in the oxide, which could move that first error by 0.1 eV (6%) either way. Those are all in Si, SiGe, SiC or SiO₂, and no other material's, passivant's or step's energy was checked. In 162 cases drawn at random, a wider search from another seed found a top over 0.1 eV lower in r²SCAN for 11, by up to 1.05 eV (65% of its barrier). In 124 cases, VASP's r²SCAN barrier on the same structures differed by 0.01 eV on average (0.9%).", "notes": ["In HSE06 and r²SCAN the start's H₂ is stretched, so it is bound to the site and not free.", "In HSE06 and r²SCAN the program warned that an end may lie above its minimum, which would make the barrier from it too low.", "In HSE06 and r²SCAN the path from the start has to climb at least 0.43 eV out of a well past the top, which is more than its barrier. So no rate is given that way.", "In HSE06 and r²SCAN the path passes a well of at least 0.43 eV, so it is more than one step, and only one of its tops was climbed.", "In HSE06 the path dips at least 0.32 eV under its end on that side of the top, so the barrier from that dip is higher.", "In r²SCAN the program warned that the band's barrier is doubtful.", "In r²SCAN no point of the path is higher than its start, which stands for the top.", "In r²SCAN the path dips at least 0.31 eV under its end on that side of the top, so the barrier from that dip is higher."], "conventions": "The reaction energy is the end's less the start's. Each is this route's own local minimum, with the reactants or the products side by side, and their lowest form can lie well under it. Atoms keep their numbers in the clean stack, but for added ones and the site's own H, which follow those, and z runs across the layers. Each near atom is given in one periodic image, so a bond may cross the cell's edge. An IAO charge is an atom's charge in our DFT code's intrinsic atomic orbitals. This thin cell's gap is wider than the bulk's, so it can hold a carrier on atoms that it would leave in a thick layer.", "bonds_in_HSE06": {"broken": ["Ga77–Ga117", "H267–H268"], "formed": ["Ga77–H267", "Ga117–H268"]}, "barrier_eV": {"HSE06": 0.03, "HISS": 0.05, "r²SCAN": 0.0}, "reverse_barrier_eV": {"HSE06": 1.66, "HISS": 1.87, "r²SCAN": 1.68}, "reaction_energy_eV": {"HSE06": -1.63, "HISS": -1.82, "r²SCAN": -1.68}, "agreement_of_the_functionals": {"spread_of_the_barrier": "0.05 eV, where HSE06's barrier is 0.03 eV", "all_give_the_reaction_energy_one_sign": true}, "paths": {"HSE06": {"distance_along_it_angstrom": [0.0, 0.48, 1.79, 2.74, 4.03, 5.2, 6.41], "uncorrected_energy_eV": [0.0, 0.03, -1.68, -1.61, -1.95, -1.52, -1.63], "lengths_angstrom": {"Ga77–Ga117": [2.86, 2.9, 3.27, 3.48, 3.53, 3.61, 3.5], "Ga77–H267": [3.17, 2.96, 2.85, 2.47, 1.72, 1.8, 1.73], "Al106–H267": [1.87, 1.79, 1.68, 1.82, 2.64, 2.01, 1.71], "Al109–H267": [1.98, 1.92, 1.71, 1.68, 1.71, 1.98, 2.68], "Ga117–H268": [2.52, 2.26, 1.69, 1.61, 1.67, 1.56, 1.7], "H267–H268": [0.81, 0.91, 1.84, 1.81, 1.84, 1.77, 1.87]}}, "r²SCAN": {"distance_along_it_angstrom": [0.0, 1.05, 1.41, 2.44, 3.68, 4.79, 5.98], "uncorrected_energy_eV": [0.0, -1.2, -1.6, -1.62, -1.98, -1.55, -1.68], "lengths_angstrom": {"Ga77–Ga117": [2.86, 3.14, 3.24, 3.49, 3.54, 3.62, 3.5], "Ga77–H267": [3.06, 3.03, 2.95, 2.46, 1.71, 1.77, 1.72], "Al106–H267": [1.84, 1.68, 1.67, 1.81, 2.62, 2.0, 1.72], "Al109–H267": [1.94, 1.74, 1.71, 1.68, 1.71, 2.02, 2.68], "Ga117–H268": [2.4, 1.79, 1.7, 1.6, 1.66, 1.57, 1.69], "H267–H268": [0.84, 1.66, 1.83, 1.8, 1.85, 1.78, 1.87]}}}, "hydrogen's_vibrations_in_r²SCAN": {"moving_atoms_with_all_others_held": ["H267", "H268"], "harmonic_modes_per_cm": {"start": [405, 578, 899, 1015, 1528, 2793], "top": [405, 578, 899, 1015, 1528, 2793], "end": [566, 757, 788, 1312, 1605, 1615]}, "zero_point_energy_to_add_eV": {"barrier": {"H": 0.0, "D": 0.0}, "reverse_barrier": {"H": 0.036, "D": 0.025}, "reaction_energy": {"H": -0.036, "D": -0.025}}}, "electrons_in_HSE06": {"gap of Al₀.₂₅Ga₀.₇₅N, eV": 3.72, "start": {"iao_charges": {"H267": 0.01, "H268": 0.03, "Al106": 1.07, "Al109": 1.07, "Ga77": 0.57, "Ga117": 0.53}, "localised orbitals over the valence edge of Al₀.₂₅Ga₀.₇₅N": [{"eV": 0.41, "spin": "both", "filling": 1.0, "largest_shares": {"Ga117": 0.16, "Ga77": 0.13, "H268": 0.12, "H267": 0.08}}, {"eV": 3.72, "spin": "both", "filling": 0.0, "largest_shares": {"H268": 0.11, "Al109": 0.08, "Al106": 0.07, "Ga117": 0.06}}]}, "top": {"iao_charges": {"H267": -0.1, "H268": 0.05, "Al106": 1.07, "Al109": 1.09, "Ga77": 0.61, "Ga117": 0.54}, "localised orbitals over the valence edge of Al₀.₂₅Ga₀.₇₅N": [{"eV": 0.59, "spin": "both", "filling": 1.0, "largest_shares": {"H268": 0.14, "Ga117": 0.14, "H267": 0.13, "Ga77": 0.1}}, {"eV": 3.71, "spin": "both", "filling": 0.0, "largest_shares": {"H268": 0.13, "Al109": 0.07, "Al106": 0.06, "Ga117": 0.05}}]}, "end": {"iao_charges": {"H267": -0.22, "H268": -0.22, "Al106": 1.03, "Al109": 1.05, "Ga77": 0.81, "Ga117": 0.79}, "localised orbitals over the valence edge of Al₀.₂₅Ga₀.₇₅N": [{"eV": 3.9, "spin": "both", "filling": 0.0, "largest_shares": {"Ga117": 0.05, "H268": 0.04, "H267": 0.04, "Ga142": 0.04}}]}}, "ends_in_HSE06": {"start": [{"atom": "H267", "bonds_angstrom": {"H268": 0.808, "Al106": 1.871}, "bond_angles_degrees": [78.3]}, {"atom": "H268", "bonds_angstrom": {"H267": 0.808}}, {"atom": "Al106", "bonds_angstrom": {"N97": 1.837, "N91": 1.846, "H267": 1.871, "N121": 1.891}, "bond_angles_degrees": [76.2, 77.1, 115.1, 117.8, 118.2, 146.3]}, {"atom": "Al109", "bonds_angstrom": {"N124": 1.797, "N95": 1.818, "N93": 1.829}, "bond_angles_degrees": [111.1, 112.7, 123.0]}, {"atom": "Ga77", "bonds_angstrom": {"N72": 1.948, "N61": 1.963, "N64": 1.969, "Ga117": 2.859}, "bond_angles_degrees": [75.6, 105.2, 110.3, 112.6, 123.8, 124.5]}, {"atom": "Ga117", "bonds_angstrom": {"N94": 1.957, "N99": 1.973, "N132": 2.044, "Ga77": 2.859}, "bond_angles_degrees": [93.3, 95.0, 104.9, 106.3, 109.2, 145.2]}], "end": [{"atom": "H267", "bonds_angstrom": {"Al106": 1.711, "Ga77": 1.73}, "bond_angles_degrees": [147.9]}, {"atom": "H268", "bonds_angstrom": {"Ga117": 1.698, "Al109": 1.78}, "bond_angles_degrees": [164.6]}, {"atom": "Al106", "bonds_angstrom": {"H267": 1.711, "N91": 1.844, "N97": 1.857, "N121": 1.923}, "bond_angles_degrees": [94.9, 97.3, 113.0, 113.1, 116.2, 120.5]}, {"atom": "Al109", "bonds_angstrom": {"H268": 1.78, "N124": 1.805, "N95": 1.843, "N93": 1.862}, "bond_angles_degrees": [91.1, 93.6, 107.3, 113.7, 116.6, 132.0]}, {"atom": "Ga77", "bonds_angstrom": {"H267": 1.73, "N61": 1.904, "N64": 1.92, "N72": 1.93}, "bond_angles_degrees": [88.0, 108.7, 112.4, 113.3, 115.5, 116.4]}, {"atom": "Ga117", "bonds_angstrom": {"H268": 1.698, "N94": 1.909, "N99": 1.948, "N132": 1.954}, "bond_angles_degrees": [90.6, 94.0, 111.0, 111.6, 118.1, 130.7]}]}, "near_atoms_in_HSE06_angstrom": {"start": {"H268": [-0.21, 0.21, 0.19], "H267": [-0.67, 0.68, 0.67], "Al106": [-1.71, -0.87, 0.52], "Al109": [0.87, 1.87, 0.33], "Ga77": [0.43, -0.37, -2.11], "Ga117": [1.6, -1.53, 0.22], "N124": [0.76, 1.6, 2.11], "N91": [-2.76, 0.44, -0.25], "N121": [-1.38, -0.76, 2.38], "Ga137": [0.47, -0.12, 2.86], "N93": [-0.56, 2.84, -0.28], "N97": [-1.87, -2.54, -0.24], "N132": [1.59, -1.56, 2.27], "N64": [0.78, 1.47, -2.71], "N61": [-1.36, -0.8, -2.78], "Ga107": [-2.35, 2.26, 0.37], "N95": [2.57, 2.14, -0.24], "Ga76": [-2.72, 0.47, -2.2], "N94": [3.42, -1.02, -0.3], "N99": [1.26, -3.39, -0.32], "N72": [1.74, -1.64, -2.8], "Ga112": [3.86, 0.77, 0.35], "Ga80": [2.57, 2.04, -2.2], "N122": [-2.36, 2.17, 2.32], "Al136": [-2.83, 0.42, 2.93], "Ga140": [2.5, 1.95, 2.94], "Ga142": [-1.73, -2.58, 3.0], "Ga139": [3.43, -1.04, 2.81], "Ga114": [-4.59, -0.04, 0.31], "Ga110": [-0.09, 4.62, 0.36], "Ga120": [-3.65, -3.11, 0.43], "Al113": [3.01, 3.87, 0.48], "Ga49": [0.78, 1.49, -4.69], "Ga119": [4.74, -2.33, 0.33], "N32": [0.39, -0.3, -5.36]}, "top, those over 0.1 Å from the start": {"H268": [0.0, 0.0, 0.0], "H267": [-0.57, 0.55, 0.45]}, "end, those over 0.1 Å from the start": {"H268": [1.19, -0.06, 0.28], "H267": [-0.33, -0.43, -0.73], "Al106": [-1.6, -0.84, 0.35], "Al109": [0.88, 1.69, 0.36], "Ga77": [0.23, -0.34, -2.36], "Ga117": [1.84, -1.62, 0.47], "N121": [-1.33, -0.76, 2.25], "N93": [-0.52, 2.74, -0.26], "N132": [1.66, -1.61, 2.41], "N61": [-1.52, -0.84, -2.93], "N72": [1.65, -1.59, -2.75], "Ga139": [3.49, -1.02, 2.9]}}, "run_times": ["r²SCAN relaxation in our DFT code (266 atoms): 43 s on 16 vCPUs (AMD EPYC).", "r²SCAN single point with a search for lower states in our DFT code, 3 runs (266 to 267 atoms): 146 to 351 s each on 16 vCPUs (AMD EPYC, Intel Xeon).", "sketches of the reaction's routes from a model of springs: 5 s on 2 vCPUs (AMD EPYC).", "searches for saddles and their ends with a learned potential, and not DFT (267 atoms): 48 s on one shared H100.", "r²SCAN single point in our DFT code, 3 runs (267 atoms): 71 to 95 s each on 16 vCPUs (AMD EPYC, AMD EPYC 9755, Intel Xeon).", "r²SCAN relaxation of a reaction's end in our DFT code, 2 runs (267 atoms): 142 to 414 s each on 16 vCPUs (Intel Xeon).", "r²SCAN elastic band in our DFT code (267 atoms): 971 s on 16 vCPUs (AMD EPYC).", "HSE06 relaxation in our DFT code (266 atoms): 25 s on one H100.", "HSE06 single point with a search for lower states in our DFT code (266 atoms): 35 s on one H200.", "HSE06 relaxation of a reaction's end in our DFT code, 2 runs (267 atoms): 293 to 396 s each on 16 vCPUs (AMD EPYC, Intel Xeon).", "HSE06 elastic band in our DFT code (267 atoms): 1,887 s on 32 vCPUs (AMD EPYC).", "HSE06 single point with a search for lower states in our DFT code, 3 runs (267 atoms): 712 to 1,141 s each on 32 vCPUs (AMD EPYC, Intel Xeon).", "HISS single point with a search for lower states in our DFT code, 3 runs (267 atoms): 937 to 1,336 s each on 32 vCPUs (AMD EPYC, Intel Xeon).", "HISS single point with a search for lower states in our DFT code (266 atoms): 73 s on one H100.", "r²SCAN displacements of hydrogen in our DFT code, 2 runs (267 atoms): 350 to 594 s each on 16 vCPUs (AMD EPYC, AMD EPYC 9755)."]}